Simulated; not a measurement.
{"formula": "PdPt5", "space_group": "Cmmm", "property": "relaxed structure and formation energy", "method": {"name": "r²SCAN", "program": "dft", "known_error": "On alloys and other crystals with few anions or none in our tests, it missed measured formation enthalpies by 0.05 eV per atom and volumes by 1.5% on average. Its competing phases and elements may have used any of our builds. Put on one zero, their energies agreed within 0.13 meV per atom in nine of ten, but about one magnetic run in fifty ended in another state."}, "notes": ["A learned potential took the relaxation's first steps, and DFT finished it. No distortion of lower symmetry was looked for, except any that an order of spins or orbitals brings, so the crystal may be unstable against one.", "The values with spin–orbit coupling rest on a further run, with no atom moved. All the others leave it out.", "The hull is built from a list of measured and predicted phases of these elements, in the same method. Most of those were relaxed by a learned potential and then loosely by DFT, which in a few left the potential's cell as it was.", "In our tests the cohesive energies of 22 transition metals missed by 0.4 eV per atom on average, and a compound carries its elements' errors in proportion.", "The states at the Fermi level are averaged over about 0.1 eV.", "A label such as Pt1 counts that element's sites, in the structure's order.", "The formation energy is relative to fcc Pd (ferromagnetic in r²SCAN, unlike the real metal; the moments lower that metal by about 10 meV per Pd atom) and fcc Pt."], "caution": "Some of these results are doubtful; see the notes after them.", "values": {"formation_energy_eV_per_atom": -0.004, "energy_above_hull_meV_per_atom": 16, "cohesive_energy_eV_per_atom": 5.42, "band_gap_eV": 0.0, "states_at_fermi_level_per_eV_per_atom": 1.18, "unenhanced_sommerfeld_coefficient_mJ_per_K2_per_mol_of_atoms": 2.78, "density_g_per_cm3": 19.43, "volume_Å3_per_atom": 15.41, "magnetic_order": "none", "formation_energy_with_spin_orbit_eV_per_atom": 0.005, "band_gap_with_spin_orbit_eV": 0.0, "states_at_fermi_level_with_spin_orbit_per_eV_per_atom": 1.16, "dimensions_of_bonding": 3, "is_polar": false, "nearest_neighbours_Å": {"Pt–Pt": 2.71, "Pd–Pd": 2.72}, "neighbours": {"Pd": "2 Pd at 2.72 Å and 8 Pt (4 at 2.74 and 4 at 2.76 Å)", "Pt1": "6 Pt (4 at 2.71 and 2 at 2.72 Å) and 4 Pd at 2.74 Å", "Pt2": "10 Pt at 2.71 to 2.76 Å", "Pt3": "8 Pt (2 at 2.72, 4 at 2.74 and 2 at 2.76 Å) and 2 Pd at 2.76 Å"}, "lowest_mixture_of_other_formulas": [{"formula": "PdPt3", "space_group": "Cmmm", "share_of_atoms": 0.667, "formation_energy_eV_per_atom": -0.03, "structure_is_from": "Alexandria"}, {"formula": "Pt", "share_of_atoms": 0.333}], "energy_above_that_mixture_meV_per_atom": 16}, "structure": {"cell": {"a": 4.76, "b": 14.283, "c": 2.72}, "sites": [["Pd", "2a", 0, 0, 0], ["Pt", "2c", 0.5, 0, 0.5], ["Pt", "4i", 0, 0.3359, 0], ["Pt", "4j", 0, 0.1678, 0.5]], "relaxed_in": "r²SCAN", "before_relaxation": {"source": "a calculated one from the Alexandria database", "space_group": "Cmmm", "cell": {"a": 4.8, "b": 14.376, "c": 2.741}, "sites": [["Pd", "2a", 0, 0, 0], ["Pt", "2c", 0.5, 0, 0.5], ["Pt", "4i", 0, 0.3356, 0], ["Pt", "4j", 0, 0.1678, 0.5]]}}, "notes_on_the_results": {"notes": ["Another structure of this formula, one from Alexandria in space group P4/mmm, lies 4 meV per atom below the crystal, which counts as a tie, and has nearly the same volume.", "No lower state came from starting with parallel or opposed spins."]}, "run_times": {"relaxation_and_ground_state": ["The learned potential PET-MAD, first guess at the structure, which DFT may not use (6 atoms): 10 s on 4 vCPUs (AMD EPYC).", "r²SCAN single point, 21 runs: from 9 s (6 atoms, 336 k-points, light settings) to 39 s (12 atoms, 192 k-points, spin-polarised, light settings) on 4 vCPUs (AMD EPYC), summing to 5.6 min.", "r²SCAN relaxation (6 atoms, 400 k-points, 5 steps): 16 s on 4 vCPUs (AMD EPYC).", "r²SCAN relaxation (6 atoms, 972 k-points, 5 steps): 9 s on 16 vCPUs (AMD EPYC).", "r²SCAN single point with band energies (6 atoms, 448 k-points, bands at 375 k-points): 12 s on 16 vCPUs (AMD EPYC).", "r²SCAN single point with density of states (6 atoms, 216 k-points, 1,728-point k-mesh for the density of states): 19 s on 4 vCPUs (AMD EPYC).", "r²SCAN+SOC single point with density of states (6 atoms, 216 k-points, 1,728-point k-mesh for the density of states): 18 s on 16 vCPUs (AMD EPYC).", "Together these used 36 vCPU-minutes."]}}